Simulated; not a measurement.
{"formula": "AgCu2SbS4", "space_group": "I-42m", "property": "point defect", "of": {"defect": "interstitial H"}, "method": {"name": "r²SCAN supercell at one k-point, searched from several starting structures in PBEsol, corrected for its size, and set against HSE06's band edges", "program": "VASP 6.6.1, with our DFT code for the band edges and the permittivity, and pydefect 0.10.1 for the correction", "known_error": "This sort of defect wasn't checked systematically, but donors' levels deeper than 0.1 eV were 0.4 eV from measured ones on average, and anion vacancies' 0.6 eV; formation energies were 0.5 eV off for Schottky and Frenkel pairs, nearly all in halides, and a like calculation of neutral oxygen vacancies was 0.8 eV off; those tests had no host whose gap r²SCAN closes."}, "notes": ["Charges from +1 to −1 were calculated, in a supercell of 48 atoms whose images lie 10.3 Å apart. There, at one mean-value k-point, away from Γ, VASP relaxed eleven defect structures with PBEsol, and then, with r²SCAN, the best at each charge that the defect held. A relaxation stops, often at its first step in the second functional, once it is predicted to gain under 4 meV more in the first or 8 meV in the second, and that gain is counted. One that runs out of steps may have up to 50 meV left. The size correction (after Kumagai and Oba) uses a static permittivity of 14.9 to 19.5 by axis, from our DFT code's perturbation theory with r²SCAN. That functional gives this crystal next to no gap, so the permittivity is a rough one, from a coarse k-mesh that avoids the points of high symmetry.", "H₂ is taken as no richer than at 1000 K and 1 bar, and all else is at 0 K. Steam and hydrogen's other gaseous compounds are counted only as solids at 0 K, so in a crystal that hydrogen reduces easily the true formation energy is higher.", "Only its likeliest places were calculated, so a lower one may have been missed. Only the nearest neighbours are listed, so longer bonds may be left out.", "The values leave out spin–orbit coupling.", "The remaining notes are on the crystal's structure and ground state.", "r²SCAN puts Cu's and Ag's filled d levels too high, so such a compound's gap is typically 0.6 to 1.1 eV too narrow, and can close."], "caution": "Some of these results are doubtful; see the notes after them.", "structure": {"cell": {"a": 5.579, "c": 10.71}, "sites": [["Ag", "2a", 0, 0, 0], ["Cu", "4d", 0, 0.5, 0.25], ["Sb", "2b", 0, 0, 0.5], ["S", "8i", 0.2402, 0.2402, 0.3603]], "relaxed_in": "r²SCAN", "starting_structure": "a calculated one from the Alexandria database"}, "values": {"host_band_gap_eV": 0.71, "stable_charges": [1, -1], "further_charges_may_be_stable": true, "transition_levels": [{"charges": "+1/-1", "above_valence_band_eV": 0.53, "below_conduction_band_eV": 0.18}], "formation_energy_with_fermi_level_at_valence_band_top_eV": {"+1": 0.83, "0": 1.41, "-1": 1.89}, "formation_energy_with_fermi_level_in_mid_gap_eV": 1.18, "growth_for_these_energies": {"favours_the_defect": "most", "chemical_potentials_from_elements_at_0_K_eV": {"H": -0.71}, "in_equilibrium_with": ["H₂ gas at 1000 K and 1 bar"]}}, "ground_state": {"method": "r²SCAN", "program": "our DFT code", "energy_above_hull_meV_per_atom": 18, "magnetic_order": "none"}, "notes_on_the_results": {"notes": ["Aligned by the mean electrostatic potential, HSE06's valence-band top lies 0.56 eV below r²SCAN's, and its conduction-band bottom 0.14 eV above r²SCAN's, whose gap is 0.00 eV with the supercell's settings. Since its bands meet or nearly do, r²SCAN's edges needn't be the same states as HSE06's, so whatever rests on them is rough. Unless it is said below, a deep level stays put while those edges move, so its depth changes by that edge's shift.", "The level (+1/−1) takes more than one electron at once, but there the charge 0 lies 0.05 eV higher, so near that a negative U isn't shown.", "At a charge of +1, it has 1 S at 1.36 Å, and one Ag atom has moved 0.8 Å away from it. At a charge of −1, it has 1 S at 1.33 Å, and one S atom has moved 0.8 Å towards it.", "The following capture's numbers are only for information, and aren't settled, since its level may in truth be shallow. At a charge of −1 the defect can capture a hole from the valence-band top, which frees 0.48 eV. Its luminescence isn't settled, since with the atoms held the charge of 0 didn't stay on the defect, so these numbers are only for information. The atoms then rearrange, by 15.3 amu^½ Å in mass-weighted distance, and give 0.01 eV to phonons, so the emission peaks at 0.47 eV. An atom moves by 1.5 Å or more, so that distance is too long if a like site lies nearer. They relax too little within the cell for the phonons' energy to be told from noise, but by a classical estimate the band is 0.05 eV wide at half its height at 300 K. The two states' parabolas cross 5.5 eV up, which is the classical barrier to capture without light. Any error in HSE06's gap passes into these energies. This capture is at the level (0/−1), 0.48 eV above the valence-band top and 0.23 eV below the conduction-band bottom. That isn't among the levels above, since the state at a charge of 0 misses being stable by 0.05 eV where it comes nearest. In that state, with one unpaired electron and 53% of the atoms' spin on three S and one Sb, it has 1 S at 1.35 Å, and one Ag atom has moved 0.8 Å away from it.", "Not every starting structure settled in the search for a distortion that traps an electron at a charge of +1, so a lower state at a charge of 0 may have been missed.", "H is bonded at −1 as it is at +1, so it isn't a hydride there, and the two electrons are on the host."]}, "run_times": {"this_property": ["Our DFT code, r²SCAN single point (8 atoms, 75 k-points): 9 s on 4 vCPUs (AMD EPYC).", "Our DFT code, HSE06 single point with band energies, 2 runs (8 atoms, 5×5×5 k-mesh): 37 s (bands at 2 k-points) and 1.8 min (bands at 3 k-points) on 16 vCPUs (AMD EPYC).", "Our DFT code, HSE06 single point (8 atoms, 5×5×5 k-mesh): 39 s on 16 vCPUs (AMD EPYC).", "Our DFT code, r²SCAN single point with band energies (8 atoms, 147 k-points, bands at 4 k-points): 6 s on 4 vCPUs (AMD EPYC 9R45).", "Our DFT code, r²SCAN DFPT permittivity and Born charges with their ground state (8 atoms, 75 k-points): 9.4 min on 4 vCPUs (Intel Xeon 6975P-C).", "Our DFT code, r²SCAN DFPT Γ-point phonons with their ground state (8 atoms, 75 k-points): 47 min on 4 vCPUs (Intel Xeon Platinum 8259CL).", "pydefect, finite-size charge corrections, 12 runs: 2 to 3 s each on 4 vCPUs, summing to 25 s.", "Its runs, timed or not, include those on the perfect crystal, and any on an element, but not those behind its hull of competing phases."]}}